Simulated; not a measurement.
{"material": "amorphous Ge₃₀Sb₁₆Te₄₈Se₆", "nominal_atomic_percent": {"Ge": 30.0, "Sb": 16.0, "Se": 6.0, "Te": 48.0}, "how_its_cells_were_made": "A learned potential (a NEP) cooled 6 melts of about 100 atoms (starting temperature 1200 K) at 0.7 to 6.3 K/ps, under 0.3 GPa, and another, PET-MAD, annealed them. VASP, in r²SCAN+rVV10 without spin, then relaxed each glass's atoms and volume at 0 K. The melts were cooled under a load, which was chosen to bring six trial glasses near their measured densities. So fast a quench leaves more disorder than a real glass has, and the composition may really crystallise or unmix.", "cell": "Number 1 of 6. One cell's values scatter about the glass's.", "atoms_in_the_cell": {"Ge": 30, "Sb": 16, "Se": 6, "Te": 48}, "structure": {"method": "A learned potential's quench, last relaxed in r²SCAN+rVV10 by our DFT code.", "cubic_cell_side_angstrom": 14.671, "positions_angstrom": {"Ge": [[13.25, 2.85, 11.34], [7.49, 13.23, 11.48], [8.87, 0.97, 4.96], [5.99, 3.89, 12.91], [11.57, 5.54, 7.32], [14.22, 5.9, 3.47], [3.76, 2.92, 7.15], [11.45, 2.11, 8.24], [1.96, 3.46, 0.24], [4.14, 4.8, 3.76], [12.3, 6.83, 11.07], [4.76, 6.54, 5.65], [1.38, 2.02, 3.81], [1.29, 0.04, 8.21], [5.8, 14.62, 12.83], [8.07, 6.44, 7.51], [9.5, 5.31, 3.78], [14.23, 9.39, 14.3], [11.63, 12.66, 4.77], [9.08, 9.86, 11.16], [3.08, 1.99, 11.35], [9.02, 7.0, 13.85], [6.8, 0.38, 1.95], [4.75, 9.82, 7.39], [2.94, 11.62, 7.21], [5.21, 14.26, 5.78], [4.48, 7.09, 0.23], [5.02, 10.77, 11.49], [14.16, 11.99, 2.27], [11.98, 8.93, 2.92]], "Sb": [[9.27, 12.71, 7.9], [4.22, 14.31, 2.08], [7.49, 6.92, 2.87], [9.67, 3.2, 2.12], [9.44, 3.24, 12.38], [7.07, 10.73, 0.45], [1.57, 13.79, 13.53], [11.59, 2.04, 4.05], [6.99, 4.26, 9.14], [11.6, 13.8, 11.44], [11.4, 14.23, 2.46], [14.21, 11.89, 4.99], [1.44, 6.67, 11.17], [11.58, 9.35, 7.21], [2.37, 9.09, 3.58], [1.52, 10.69, 10.81]], "Se": [[6.74, 11.66, 9.84], [4.12, 1.18, 4.43], [9.84, 7.86, 8.47], [11.14, 14.11, 6.65], [3.89, 13.83, 7.77], [3.12, 8.23, 6.27]], "Te": [[13.79, 3.32, 2.54], [9.9, 10.67, 5.29], [7.01, 8.05, 5.66], [3.96, 8.9, 9.78], [14.15, 5.93, 8.12], [5.19, 9.19, 2.08], [7.23, 0.57, 7.06], [13.36, 3.48, 6.86], [0.16, 0.44, 5.66], [0.71, 1.81, 13.02], [2.67, 11.98, 4.58], [7.24, 5.8, 11.43], [6.49, 5.17, 0.72], [9.28, 11.93, 12.95], [11.7, 6.48, 4.67], [8.35, 13.44, 3.34], [3.37, 4.72, 12.87], [2.06, 4.24, 5.44], [0.52, 11.72, 8.18], [14.19, 14.49, 1.61], [3.11, 13.84, 11.12], [4.9, 12.49, 14.34], [2.14, 8.63, 13.11], [8.8, 4.29, 6.08], [14.16, 12.14, 12.56], [9.21, 0.09, 10.01], [9.37, 8.49, 1.49], [1.86, 2.76, 9.08], [14.19, 8.63, 10.02], [7.17, 2.54, 3.45], [7.99, 0.72, 14.36], [14.03, 5.54, 12.72], [14.37, 8.98, 4.84], [5.86, 1.99, 10.67], [11.24, 11.17, 9.44], [13.28, 0.56, 9.58], [10.89, 4.21, 10.03], [10.84, 4.93, 14.14], [2.5, 6.28, 2.16], [11.63, 1.49, 13.2], [6.62, 8.98, 12.95], [4.18, 1.89, 0.3], [12.05, 11.07, 1.07], [13.24, 7.19, 1.25], [1.46, 10.68, 1.15], [4.55, 5.42, 8.15], [5.55, 12.04, 4.35], [11.01, 8.61, 12.78]]}}, "density": {"method": "The volume that VASP's r²SCAN+rVV10 gave after the learned potential's quench.", "known_error": "It was about 4% under the measured density in 32 chalcogenide glasses and films.", "g_per_cm3": 5.64}, "thermal_conductivity": {"method": "Calculated by the harmonic theory of Allen and Feldman, in r²SCAN+rVV10 without spin, by our plane-wave PAW DFT code. That relaxed the cell's atoms again at its volume, to 0.003 eV/Å, and found its force constants by perturbation theory, at 300 eV and Γ. They were interpolated to 4×4×4 wavevectors. The long-ranged forces of the Born charges are left out in this cell, where the filled and empty levels at that k-point, which may be a defect's, lie within 0.5 eV, and the levels there are smeared by 0.05 eV. A mode's diffusivity sums its couplings to the others by the heat flux, and we gave that sum's delta function a Gaussian's standard deviation of 0.3 meV, which is four spacings of the lower half of the modes. The modes have Bose–Einstein statistics, and the structure is frozen at every temperature. Anharmonicity, the long free paths of sound waves, any electrons' heat and a film's interfaces are left out.", "known_error": "It usually reads low, and it failed its check on changes. For about 35 chalcogenide glasses and films at room temperature, it gave a median of about 0.75 of the measured value, and 0.6 to 1.15 for eight in ten. Most bulk selenides read about 0.7, as did Ge₂Sb₂Te₅, the best-measured film, while one laboratory's films and two Te-rich glasses mostly read high. It followed the changes among bulk Ge–Ga–Se glasses, but among like tellurides it did worse than assuming none. Other temperatures are unchecked, and many such glasses soften or crystallise below 600 K.", "at_300_k_w_per_m_k": 0.176, "along_x_y_and_z_at_300_k_w_per_m_k": [0.17, 0.186, 0.172], "by_temperature_w_per_m_k": {"100 K": 0.163, "150 K": 0.171, "200 K": 0.174, "250 K": 0.175, "300 K": 0.176, "400 K": 0.177, "500 K": 0.177, "600 K": 0.177}}, "notes_on_the_results": {"remarks": ["5 of the 6 melts showed Bragg peaks at first, and ended amorphous only when cooled again, faster."]}, "run_times": ["r²SCAN+rVV10 relaxation, perturbation theory and Allen–Feldman sums in our DFT code (100 atoms): 970 s on 16 vCPUs (AMD EPYC)."]}